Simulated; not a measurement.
{"formula": "Mg2CdZnS4", "space_group": "I-42m", "property": "point defect", "of": {"defect": "Al on Mg's site"}, "method": {"name": "r²SCAN supercell at one k-point, searched from several starting structures in PBEsol, corrected for its size, and set against HSE06's band edges", "program": "VASP 6.6.1, with our DFT code for the band edges and the permittivity, and pydefect 0.10.1 for the correction", "known_error": "Twenty donors' levels were 0.15 eV from measured ones on average, but the seven deeper than 0.1 eV were 0.4 off and the worst 1.4; formation energies were 0.5 eV off for Schottky and Frenkel pairs, nearly all in halides, and a like calculation of neutral oxygen vacancies was 0.8 eV off."}, "notes": ["Charges from +1 to −1 were calculated, in a supercell of 48 atoms whose images lie 10.6 Å apart. There, at one mean-value k-point, away from Γ, VASP relaxed eleven defect structures with PBEsol, and then, with r²SCAN, the best at each charge that the defect held. A relaxation stops, often at its first step in the second functional, once it is predicted to gain under 4 meV more in the first or 8 meV in the second, and that gain is counted. One that runs out of steps may have up to 50 meV left. The size correction (after Kumagai and Oba) uses a static permittivity of 7.4 to 7.5 by axis.", "The remaining notes are on the crystal's structure and ground state.", "The gap in r²SCAN is typically 20 to 30% too narrow, by our tests."], "caution": "Some of these results are doubtful; see the notes after them.", "values": {"host_band_gap_eV": 3.46, "stable_charges": [1, 0], "transition_levels": [{"charges": "+1/0", "above_valence_band_eV": 3.4, "below_conduction_band_eV": 0.06, "kind": "shallow donor"}], "formation_energy_with_fermi_level_at_valence_band_top_eV": {"+1": -2.26, "0": 1.14, "-1": 5.35}, "formation_energy_with_fermi_level_in_mid_gap_eV": -0.53, "growth_for_these_energies": {"favours_the_defect": "most", "chemical_potentials_from_elements_at_0_K_eV": {"Al": -0.82, "Mg": -1.74}, "in_equilibrium_with": ["the phases into which the crystal would decompose, in its place", "elemental Cd", "solid CdS from the Materials Project", "solid MgS from the Materials Project", "solid CdAl₂S₄ from the Materials Project"]}}, "structure": {"cell": {"a": 5.669, "c": 11.184}, "sites": [["Mg", "4d", 0, 0.5, 0.25], ["Cd", "2a", 0, 0, 0], ["Zn", "2b", 0, 0, 0.5], ["S", "8i", 0.2348, 0.2348, 0.3748]], "relaxed_in": "r²SCAN", "starting_structure": "a calculated one from the Alexandria database"}, "ground_state": {"method": "r²SCAN", "program": "our DFT code", "energy_above_hull_meV_per_atom": 22, "magnetic_order": "none"}, "notes_on_the_results": {"notes": ["Aligned by the mean electrostatic potential, HSE06's valence-band top lies 0.44 eV below r²SCAN's, and its conduction-band bottom 0.12 eV above r²SCAN's, whose gap is 2.90 eV with the supercell's settings. Unless it is said below, a deep level stays put while those edges move, so its depth changes by that edge's shift.", "The level (+1/0) is shallow: no deeper state of its electron was found by a search that began in PBEsol, and a hydrogen-like model with a calculated band mass of 0.24 free-electron masses binds it by roughly 0.059 eV. No negative state was found to be stable in the gap (though the crossing (+1/−1) lies only 0.35 eV inside the conduction band).", "At a charge of +1, it has 4 S at 2.29 Å, where Mg had 4 S at 2.45 Å.", "At a charge of −1 it or the atoms near it can rearrange, but the best such structure that was found misses being stable by 0.75 eV where it comes nearest: it has 3 S at 2.24 to 2.38 Å and 1 Cd at 2.59 Å, where Mg had 4 S at 2.45 Å (of which 1 S is now 3.50 Å away), and lies 1.1 Å off the site, and one S atom has moved 0.9 Å off its site.", "These energies put the crystal 22 meV per atom above its competing phases of other formulas, which is within the functional's error, so it is taken as level with them, which narrows the chemical potentials' range or fixes them.", "With the Fermi level less than 2.26 eV above the valence-band top its energy is below zero, so it would form until it had pushed the Fermi level back.", "Only the nearest neighbours are listed, so longer bonds may be left out. HSE06 often makes so wide a gap too narrow, by a few tenths of an eV or, in the widest, by over 2 eV, so levels may lie further from one edge or both than is given, and one just inside the true gap may be missed. The edges' error also passes into the formation energies of charged states, and of those with a shallow or localised carrier."]}, "run_times": {"this_property": ["Our DFT code, r²SCAN single point (8 atoms, 75 k-points): 8 s on 4 vCPUs (AMD EPYC).", "Our DFT code, HSE06 single point (8 atoms, 75 k-points): 28 s on 16 vCPUs (AMD EPYC).", "Our DFT code, r²SCAN single point with band energies (8 atoms, 5×5×5 k-mesh, bands at 4 k-points): 10 s on 4 vCPUs (AMD EPYC).", "Our DFT code, r²SCAN DFPT Γ-point phonons, permittivity and Born charges with their ground state (8 atoms, 75 k-points, further k-points of its own for the field's response): 15 s on 16 vCPUs (AMD EPYC).", "pydefect, finite-size charge corrections, 10 runs: 2 to 4 s each on 4 vCPUs (Intel Xeon), summing to 23 s.", "Its runs, timed or not, include those on the perfect crystal, and any on an element, but not those behind its hull of competing phases."]}}